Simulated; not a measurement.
{"formula": "NaNiIO6", "space_group": "P312", "property": "effective masses", "method": {"name": "r²SCAN without spin–orbit coupling or phonons, as the bare bands' conductivity masses, averaged over each edge's carriers at 300 K", "program": "The DFT code and BoltzTraP2 26.3.1"}, "notes": ["A carrier's mass is the harmonic mean over directions.", "The distance to the next band is the least at one k-point, among the states within 0.1 eV of the edge.", "Coordinates of k are in the reciprocal axes of the conventional cell.", "The remaining notes are on the crystal's structure and ground state.", "The gap in r²SCAN is typically 20 to 30% too narrow, by our tests."], "caution": "Some of these results are doubtful; see the notes after them.", "structure": {"cell": {"a": 4.935, "c": 5.189}, "sites": [["Na", "1a", 0, 0, 0], ["Ni", "1d", "1/3", "2/3", 0.5], ["I", "1f", "2/3", "1/3", 0.5], ["O", "6l", 0.003, 0.3737, 0.7019]], "relaxed_in": "r²SCAN", "starting_structure": "a calculated one from the Materials Project"}, "values": {"electron_mass_mₑ": 4.4, "electron_masses_by_direction_mₑ": {"in the ab plane": 4.0, "along c": 5.6}, "electron_density_of_states_mass_mₑ": 6.4, "effective_density_of_conduction_states_at_300_K_per_cm3": 4.1e+20, "conduction_bottom_at": "near k = (0.67, −0.33, 0.39)", "distance_to_the_next_conduction_band_eV": 0.29, "hole_mass_mₑ": 6.2, "hole_masses_by_direction_mₑ": {"in the ab plane": 6.0, "along c": 6.8}, "hole_density_of_states_mass_mₑ": 8.4, "effective_density_of_valence_states_at_300_K_per_cm3": 6.1e+20, "valence_top_at": "near k = (0.33, 0.33, 0.04)", "distance_to_the_next_valence_band_eV": 0.01}, "ground_state": {"method": "r²SCAN", "program": "dft", "energy_above_hull_meV_per_atom": 0, "magnetic_order": "none"}, "notes_on_the_results": {"notes": ["HSE06 puts the valence top near k = (0.33, 0.33, 0.17), so the holes' masses may differ from these.", "The gap of these bands, 1.75 eV, is well under HSE06's with spin–orbit coupling, 3.19, but HSE06 can overstate the gaps of such compounds, so either may be the nearer."], "on_the_method": {"known_error": "We have no test on bands as narrow as its electrons' and holes', whose masses depend strongly on the functional, and whose real carriers often hop as small polarons."}}, "run_times": {"this_property": ["r²SCAN single point with band energies, 3 runs (9 atoms, 96 k-points): from 6 s (bands at 1 k-point) to 18 s (bands at 196 k-points) on 4 vCPUs (AMD EPYC), summing to 37 s.", "r²SCAN single point with band energies, 2 runs (9 atoms, 96 k-points, bands at 320 k-points): 10 to 13 s each on 16 vCPUs (AMD EPYC).", "BoltzTraP2, band interpolation and Boltzmann transport (9 atoms, 4 bands, 237 irreducible k-points): 6 s on 4 vCPUs (Intel Xeon).", "Together these used 9.0 vCPU-minutes."]}}